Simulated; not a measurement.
{"formula": "Cr(OH)3", "space_group": "R-3", "property": "relaxed structure and formation energy", "method": {"name": "r²SCAN+U (U = 1 eV on Cr)", "program": "dft", "known_error": "On oxides and halides with a U in our tests, it missed measured formation enthalpies by 0.03 eV per atom and volumes by 1% on average. Its competing phases and elements may have used any of our builds. Put on one zero, their energies agreed within 0.13 meV per atom in nine of ten, but about one magnetic run in fifty ended in another state."}, "notes": ["A learned potential took the relaxation's first steps, and DFT finished it. No distortion of lower symmetry was looked for, except any that an order of spins or orbitals brings, so the crystal may be unstable against one.", "The hull is built from a list of measured and predicted phases of these elements, in the same method. Most of those were relaxed by a learned potential and then loosely by DFT, which in a few left the potential's cell as it was.", "The energies of the metals with a U, and of O₂, F₂ and Cl₂, each have a shift that is fitted to measured formation enthalpies.", "The formation energy leaves out zero-point energy, which matters with so much hydrogen.", "A label such as Cr1 counts that element's sites, in the structure's order.", "The formation energy is relative to Cr's fitted energy, O₂'s fitted energy and H₂ molecules.", "Our list of phases has no other structure of this formula, so none was compared.", "In our tests on oxides, the gap in r²SCAN with a U missed measured ones by 0.5 eV on average, and was about as often too wide as too narrow.", "r²SCAN+U can choose the wrong magnetic order, or give one to a crystal that really has none."], "values": {"formation_energy_eV_per_atom": -1.577, "energy_above_hull_meV_per_atom": 0, "band_gap_eV": 2.81, "gap_is_direct": true, "least_direct_gap_eV": 2.81, "density_g_per_cm3": 3.3, "volume_Å3_per_atom": 7.42, "magnetic_order": "ferromagnetic", "kind_of_order_is_decided_in_this_method": true, "net_moment_μB_per_formula_unit": 3.0, "dimensions_of_bonding": 3, "is_polar": false, "nearest_neighbours_Å": {"O–H": 0.99, "Cr–O": 1.98}, "neighbours": {"Cr1": "6 O at 2.00 Å [CrO₆ octahedron, angles 87 to 93°]", "Cr2": "6 O (2 at 1.98 and 4 at 2.01 Å) [CrO₆ octahedron]", "O1": "1 H at 0.99 Å and 2 Cr at 2.00 and 2.01 Å (Cr–O–Cr 137°)", "O2": "1 H at 0.99 Å and 2 Cr at 1.98 and 2.01 Å (Cr–O–Cr 138°)", "H1": "1 O at 0.99 Å, facing 1 O at 1.79 Å (O–H···O 177°)", "H2": "1 O at 0.99 Å, facing 1 O at 1.66 Å (O–H···O 172°)"}, "shortest_distances_of_other_pairs_Å": {"Cr–Cr": 3.73}, "lowest_mixture_of_other_formulas": [{"formula": "CrO(OH)", "space_group": "Pmn2_1", "share_of_atoms": 0.571, "formation_energy_eV_per_atom": -1.921, "structure_is_from": "the Materials Project"}, {"formula": "H2O", "space_group": "Cmc2_1", "share_of_atoms": 0.429, "formation_energy_eV_per_atom": -1.094, "structure_is_from": "the Materials Project"}], "energy_above_that_mixture_meV_per_atom": -11}, "measured": ["Measured on Cr(OH)3 (amorphous): density 2.9 g/cm³.", "Measured on Cr(OH)3 (phase not stated): formation enthalpy -247.1 kcal/mol, or -1.531 eV/atom (298 K).", "Measured on Cr2O3(H2O)3 (phase not stated): formation enthalpy -517 kcal/mol (298 K).", "Measured on Cr(OH)3 (phase not stated): formation enthalpy -1.531 eV/atom (298 K).", "Measured on Cr(OH)3 (phase not stated): optical gap 2.4 eV (passive film on Cr in sulfuric acid, composition approximate, photocurrent spectroscopy)."], "structure": {"cell": {"a": 10.528, "c": 6.49}, "sites": [["Cr", "3a", 0, 0, 0], ["Cr", "9e", 0.5, 0, 0], ["O", "18f", 0.013, 0.1654, 0.1684], ["O", "18f", 0.0438, 0.2646, 0.5898], ["H", "18f", 0.0287, 0.7894, 0.9226], ["H", "18f", 0.0862, 0.215, 0.6711]], "relaxed_in": "r²SCAN+U (U = 1 eV on Cr)", "before_relaxation": {"source": "a guess, made by putting other elements into another crystal's structure, and relaxing or resizing it with learned potentials", "space_group": "R-3", "cell": {"a": 10.521, "c": 6.494}, "sites": [["Cr", "3a", 0, 0, 0], ["Cr", "9e", 0.5, 0, 0], ["O", "18f", 0.0129, 0.1651, 0.1692], ["O", "18f", 0.0443, 0.2628, 0.5902], ["H", "18f", 0.0293, 0.7891, 0.9225], ["H", "18f", 0.0863, 0.2107, 0.6683]]}}, "notes_on_the_results": {"notes": ["Through its 6 O, each Cr shares corners with 6 Cr (Cr–O–Cr 137 to 138°).", "The relaxed crystal is itself among the listed phases, one built by analogy with a form of ScO₃H₃.", "Occupations of the d shells' natural orbitals, out of 1 for each spin, with U = 1 eV on Cr: Cr1, majority 0.98 × 3, 0.30 × 2 and minority 0.23 × 2, 0.07 × 2, 0.06; Cr2, majority 0.98 × 3, 0.30, 0.29 and minority 0.23, 0.22, 0.08, 0.07, 0.05.", "The band gap is direct, at Γ. Both edges of the gap belong to the majority spin."]}, "run_times": {"relaxation_and_ground_state": ["The learned potential PET-OMat, first guess at the structure, which DFT may not use (28 atoms): 8 s on 4 vCPUs (Intel Xeon).", "r²SCAN+U single point, 5 runs (28 atoms): from 6 s (3×3×3 k-mesh, spin-polarised, light settings) to 17 s (54 k-points, spin-polarised) on 4 vCPUs (Intel Xeon), summing to 52 s.", "r²SCAN+U single point, 13 runs (spin-polarised): from 3 s (28 atoms, 3×3×3 k-mesh, light settings) to 76 s (112 atoms, 64 k-points) on 16 vCPUs, summing to 4.2 min.", "r²SCAN+U relaxation (28 atoms, 54 k-points, spin-polarised, 5 steps): 11 s on 16 vCPUs (Intel Xeon).", "r²SCAN+U single point with band energies, 2 runs (28 atoms, 256 k-points, spin-polarised): 13 s (bands at 50 k-points) and 14 s (bands at 3 k-points) on 16 vCPUs (Intel Xeon).", "Together these used 81 vCPU-minutes."]}}